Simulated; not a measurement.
{"formula": "Sr2CaWO6", "space_group": "P2_1/c", "property": "relaxed structure and ground state", "method": {"name": "r²SCAN+D3", "program": "dft", "in_general": "The crystal is relaxed with density functional theory in a plane-wave PAW code, using r²SCAN+D3, with spin. That is r²SCAN, a meta-GGA functional, with the D3(BJ) correction for dispersion forces. DFT starts from a learned potential's guess (PET-MAD or PET-OMat) where that lies near the starting structure, and from the starting structure too where the guess goes far. A few collinear magnetic orders are tried wherever a moment survives, and the relaxation keeps the starting symmetry unless such an order lowers it. All this is at 0 K, for perfectly ordered crystals, without zero-point energy, spin–orbit coupling or a Hubbard U. D3 adds an attraction between pairs of atoms, whose strength goes by their elements and their numbers of neighbours. It is used with Becke–Johnson damping and without its three-body term. D4 has one, but its pair terms differ too, since they depend on charges and have other fitted numbers. In the binding between layers, chains or molecules, that difference outweighed the triples in about half of 38 crystals that we compared. For some elements the pairs' strength can change abruptly with the number of neighbours, which put steps of up to 75 meV per atom in the energies of their measured crystals as we scaled the cells. Such steps turned up with Cr, Mn, Fe, Co, Ni, Ge, Mo, Tc, Ru, Pd, In, Sn, W, Re, Tl and Pb, though seldom with some of them."}, "notes": ["The dispersion term of r²SCAN+D3 can change abruptly with an atom's number of neighbours. As we scaled measured crystals' cells, this put steps of up to 8 meV per atom in the energies of some with W. We didn't check this crystal or its elements' references for such a step. One could make its cell and energy wrong."], "structure": {"cell": {"a": 5.742, "b": 5.854, "c": 9.994, "beta": 125.22}, "sites": [["Sr", "4e", 0.2394, 0.0427, 0.7487], ["Ca", "2a", 0, 0, 0], ["W", "2d", 0.5, 0, 0.5], ["O", "4e", 0.1907, 0.1874, 0.4598], ["O", "4e", 0.2694, 0.7315, 0.4526], ["O", "4e", 0.3555, 0.0267, 0.2728]], "relaxed_in": "r²SCAN+D3", "starting_structure": "a measured one from the Crystallography Open Database", "before_relaxation": {"space_group": "P2_1/c", "cell": {"a": 5.8, "b": 5.813, "c": 10.047, "beta": 125.23}, "sites": [["Sr", "4e", 0.2488, 0.0358, 0.7498], ["Ca", "2a", 0, 0, 0], ["W", "2d", 0.5, 0, 0.5], ["O", "4e", 0.181, 0.169, 0.458], ["O", "4e", 0.299, 0.717, 0.46], ["O", "4e", 0.355, 0.018, 0.276]]}}, "values": {"volume_Å3_per_atom": 13.72, "density_g_per_cm3": 5.99, "formation_energy_eV_per_atom": -3.106, "band_gap_eV": 3.61, "least_direct_gap_eV": 3.65, "magnetic_order": "none"}, "measured": ["Measured at 293 K: a = 5.800 Å, b = 5.813 Å, c = 10.047 Å and β = 125.23° (Madariaga et al., Acta Crystallographica B, 2010; COD 2104688). The relaxed volume is 0.8% smaller. In the measured cell, the relaxed fractional coordinates put every atom within 0.17 Å of its measured place."], "notes_on_the_results": {"notes": ["Relaxed Sr₂CaWO₆: space group P2_1/c, 20 atoms in the primitive cell, 13.72 Å³ per atom, 5.99 g/cm³", "Neighbours: Sr has 8 O at 2.49 to 2.89 Å [2 more O at 3.32 to 3.38 Å]. Ca has 6 O (4 at 2.28 and 2 at 2.30 Å) [CaO₆ octahedron]. W has 6 O (4 at 1.92 and 2 at 1.93 Å) [WO₆ octahedron]. O1 has 1 W at 1.92 Å, 1 Ca at 2.28 Å and 3 Sr (1 at 2.51, 1 at 2.78 and 1 at 2.86 Å). O2 has 1 W at 1.93 Å, 1 Ca at 2.30 Å and 3 Sr (1 at 2.52, 1 at 2.75 and 1 at 2.89 Å). O3 has 1 W at 1.92 Å, 1 Ca at 2.28 Å and 2 Sr at 2.49 and 2.58 Å. The shortest Sr–Ca distance is 3.36 Å and Sr–W 3.37 Å.", "DFT ends in this structure both from the starting structure and from a learned potential's guess.", "Formation energy: −3.106 eV per atom, from fcc Sr (space group Fm-3m, ferromagnetic in r²SCAN+D3, unlike the real metal; the moments lower it by about 8 meV per atom), fcc Ca (space group Fm-3m), bcc W (space group Im-3m) and O₂ molecules.", "Magnetism: no moments survive from a start with parallel spins.", "Band gap (r²SCAN+D3): 3.61 eV, indirect, from a point near k = (0.02, 0.37, 0.21) to Γ. The least direct gap is 3.65 eV, at Γ. Here k is in the reciprocal axes of the conventional cell."]}, "run_times": {"this_calculation": ["r²SCAN+D3 single point, 2 runs (20 atoms, 36 k-points, spin-polarised): 15 to 16 s each on 4 vCPUs (AMD EPYC).", "r²SCAN+D3 single point (20 atoms, 150 k-points): 10 s on 16 vCPUs (AMD EPYC).", "r²SCAN+D3 relaxation, 2 runs (20 atoms): 5 s (24 k-points, 4 steps) and 6 s (36 k-points, 5 steps) on 16 vCPUs (AMD EPYC).", "r²SCAN+D3 single point with band energies, 2 runs (20 atoms, 36 k-points): 8 s (bands at 62 k-points) and 31 s (bands at 97 k-points) on 16 vCPUs (AMD EPYC).", "s-dftd3, D3 dispersion energies at several volumes (20 atoms): 1 s on 4 vCPUs (AMD EPYC).", "Together these used 18 vCPU-minutes."]}}